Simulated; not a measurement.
{"formula": "RbK2Bi", "space_group": "P-6m2", "property": "relaxed structure and formation energy", "method": {"name": "r²SCAN+rVV10", "program": "dft"}, "notes": ["A learned potential took the relaxation's first steps, and DFT finished it. No distortion of lower symmetry was looked for, except any that an order of spins or orbitals brings, so the crystal may be unstable against one.", "The hull is built from a list of measured and predicted phases of these elements, in the same method. Most of those were relaxed by a learned potential and then loosely by DFT, which in a few left the potential's cell as it was.", "Without spin–orbit coupling, which lowers free atoms of Tl, Pb, Bi and Po, the cohesive energy is too high.", "A label such as K1 counts that element's sites, in the structure's order.", "The formation energy is relative to bcc Rb, bcc K and rhombohedral Bi.", "Without spin–orbit coupling, the gap in r²SCAN+rVV10 of a compound of Pb, Bi or Po can be far wider than the real one, as it is in PbTe and Bi₂Te₃.", "With spin–orbit coupling a gap in r²SCAN+rVV10 is usually too narrow, so it needn't be nearer the real one than the gap without."], "caution": "Some of these results are doubtful; see the notes after them.", "structure": {"cell": {"a": 6.18, "c": 11.144}, "sites": [["Rb", "2g", 0, 0, 0.3341], ["K", "1c", "1/3", "2/3", 0], ["K", "1d", "1/3", "2/3", 0.5], ["K", "2i", "2/3", "1/3", 0.1673], ["Bi", "1a", 0, 0, 0], ["Bi", "1f", "2/3", "1/3", 0.5]], "relaxed_in": "r²SCAN+rVV10", "before_relaxation": {"source": "a calculated one from the Open Quantum Materials Database", "space_group": "P-6m2", "cell": {"a": 6.27, "c": 11.314}, "sites": [["Rb", "2g", 0, 0, 0.3312], ["K", "1c", "1/3", "2/3", 0], ["K", "1d", "1/3", "2/3", 0.5], ["K", "2i", "2/3", "1/3", 0.1665], ["Bi", "1a", 0, 0, 0], ["Bi", "1f", "2/3", "1/3", 0.5]]}}, "values": {"formation_energy_eV_per_atom": -0.499, "energy_above_hull_meV_per_atom": 22, "cohesive_energy_eV_per_atom": 1.8, "band_gap_eV": 0.3, "gap_is_direct": false, "least_direct_gap_eV": 0.38, "density_g_per_cm3": 3.36, "volume_Å3_per_atom": 46.07, "magnetic_order": "none", "formation_energy_with_spin_orbit_eV_per_atom": -0.493, "band_gap_with_spin_orbit_eV": 0.0, "states_at_fermi_level_with_spin_orbit_per_eV_per_atom": null, "dimensions_of_bonding": 3, "is_polar": false, "nearest_neighbours_Å": {"K–Bi": 3.57, "Rb–Rb": 3.7}, "neighbours": {"Rb": "1 Rb at 3.70 Å, 4 Bi (1 at 3.72 and 3 at 4.02 Å) and 6 K at 4.02 Å", "K1": "3 Bi at 3.57 Å and 6 K at 4.03 Å", "K2": "3 Bi at 3.57 Å and 6 Rb at 4.02 Å", "K3": "4 Bi (1 at 3.71 and 3 at 4.03 Å), 4 K (1 at 3.73 and 3 at 4.03 Å) and 3 Rb at 4.02 Å", "Bi1": "9 K (3 at 3.57 and 6 at 4.03 Å) and 2 Rb at 3.72 Å", "Bi2": "5 K (3 at 3.57 and 2 at 3.71 Å) and 6 Rb at 4.02 Å"}, "lowest_mixture_of_other_formulas": [{"formula": "K3Bi", "space_group": "P6_3/mmc", "share_of_atoms": 0.5, "formation_energy_eV_per_atom": -0.507, "structure_is_from": "the Materials Project"}, {"formula": "Rb2KBi", "space_group": "P6_3/mmc", "share_of_atoms": 0.5, "formation_energy_eV_per_atom": -0.499, "structure_is_from": "OQMD"}], "energy_above_that_mixture_meV_per_atom": 3}, "notes_on_the_results": {"notes": ["The values with spin–orbit coupling rest on a further run, with no atom moved. All the others leave it out. Its states at the Fermi level have no value with spin–orbit coupling, since the mesh of k-points doesn't resolve so few.", "With a gap as narrow as this crystal's, r²SCAN+rVV10 can put the wrong valley lowest, as it does in Ge.", "The crystal lies 22 meV per atom above another structure of this formula, one from the Materials Project in space group Fm-3m. That structure has a formation energy of −0.521 eV per atom and 40.5 Å³ per atom, and is listed with 4 atoms in its primitive cell. On its own mesh of k-points, that structure's gap is 0.8 eV in r²SCAN+rVV10 (a full calculation, which looks between those k-points, may find it up to 1 eV narrower, or closed).", "The relaxed crystal is itself among the listed phases, one from OQMD.", "No moments survive from a start with parallel spins.", "The band gap is indirect, from H to Γ. The least direct gap lies at Γ.", "With spin–orbit coupling any gap is at most 0.01 eV."], "on_the_method": {"known_error": "On compounds with a large volume per atom in our tests, it missed measured formation enthalpies by 0.06 eV per atom and volumes by 1.7% on average. Its competing phases and elements may have used any of our builds. Put on one zero, their energies agreed within 0.13 meV per atom in nine of ten, but about one magnetic run in fifty ended in another state."}}, "run_times": {"relaxation_and_ground_state": ["The learned potential PET-MAD, first guess at the structure, which DFT may not use (8 atoms): 11 s on 4 vCPUs (AMD EPYC).", "r²SCAN+rVV10 single point, 4 runs (8 atoms): from 9 s (48 k-points) to 23 s (32 k-points, spin-polarised) on 4 vCPUs (Intel Xeon), summing to 61 s.", "r²SCAN+rVV10 relaxation (8 atoms, 75 k-points, 6 steps): 26 s on 4 vCPUs (Intel Xeon).", "r²SCAN+rVV10 relaxation (8 atoms, 144 k-points, 2 steps): 11 s on 16 vCPUs (Intel Xeon).", "r²SCAN+rVV10 single point with band energies (8 atoms, 75 k-points, bands at 57 k-points): 17 s on 16 vCPUs (Intel Xeon).", "r²SCAN+rVV10 single point with band energies, 2 runs (8 atoms, 75 k-points): 8 s (bands at 6 k-points) and 16 s (bands at 28 k-points) on 4 vCPUs (Intel Xeon).", "r²SCAN+rVV10+SOC single point with band energies (8 atoms, 48 k-points, bands at 9 k-points): 18 s on 16 vCPUs (Intel Xeon).", "r²SCAN+rVV10+SOC single point with density of states (8 atoms, 75 k-points, 600-point k-mesh for the density of states): 83 s on 16 vCPUs (Intel Xeon).", "Together these used 43 vCPU-minutes."]}}